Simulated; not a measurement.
{"series": "Selective deposition: each inhibitor on amorphous Si₂N₂O with 1.7 NH₂, 3.4 OH and 3.4 NH per nm²", "what_changes": "the inhibitor", "about": "These values are gathered from the members' own records, and the series may have further members that aren't given here. A pair of members is compared in the methods that have both. The methods disagree on it if two put it in opposite orders, each by more than any stated margin, and it's otherwise too close to tell if one is within that margin. Signs are counted likewise. A percentage is null where the mean size is within the margin. Agreement between methods doesn't show that they're right.", "quantities": [{"quantity": "the whole molecule's adsorption energy, in eV", "methods_and_checks": ["Plane-wave PAW DFT on slabs in the DFT code. Learned potentials proposed the structures, r²SCAN+rVV10 converged them, and any other method is a single point on those. Energies have no zero-point terms. The fastest of the searched reactions is taken for each member, by transition-state theory at 250 °C and 10 Pa, so its sort can change along the series. No rate can exceed the gas's collisions with a site. A star marks what is bound to the surface, and an amorphous face is one small patch, whose sites may not be typical. A product can fall back until its by-product leaves, or until a further step uses it up, which is assumed to take a second. An H atom that splits off an arriving molecule on a metal is assumed not to return. This method's transition states missed our check against measurements: r²SCAN+rVV10 put 18 of 19, mostly of small molecules on silicon and metals, lower against the gas than experiments do, and was off by 0.38 eV on average (76% of their mean size, or 3.7 decades in a rate at 250 °C), and rev-vdW-DF2 by 0.30 eV (59%). A second check judged r²SCAN+rVV10's mean errors by pass marks that we fixed beforehand. Its measurements are mostly of small molecules, and its desorptions mostly of weakly bound ones, near 200 K. The 55 free-energy barriers to desorption from metals were 22% off, mostly too high, which passes, but is no better than guessing one value for all (rev-vdW-DF2 was 30% off, mostly too low, and misses). Without Au and Ag r²SCAN+rVV10's error is 32%, which would miss. The 31 on bare oxides and graphite were 18% off, which passes (rev-vdW-DF2 was 29% off, and misses). The 20 prefactors of desorption were 1.5 decades off, mostly too high, which only just passes, but is no better than guessing one value for all. The 16 free-energy barriers to a first reaction on metals were 26% off, mostly too low, which misses (rev-vdW-DF2 was 26% off, mostly too low, and misses). The 14 free-energy barriers to a layer's decomposition on metals were 51% off, mostly too high, which misses, and is no better than guessing one value for all (rev-vdW-DF2 was 50% off, and misses). The worst was four times too high, in a perfect layer that left its fragments no free site, and 3 more layers gave no value. The 10 chances that a precursor reacts at a collision were 4.2 decades off, too high in 8, which misses, and is no better than guessing one value for all (rev-vdW-DF2 was 4.0 decades off, too high in 8, and misses). About half of those references are our estimates from the dose that saturates a face, whereas the calculation is for its best site. The 12 chances that H₂ or CH₄ reacts at a collision with a metal were 1.6 decades off, too high in 12, which passes (rev-vdW-DF2 was 1.0 decades off, too high in 10, and passes). The 43 full layers' densities were 27% off, which misses. On metals the outcome was right for 42 of 43 molecules that react on heating, and 18 of 27 that leave whole, which misses. Another 5 of its slowest cases hadn't ended. No rate was checked for a precursor of Mo, Ru or Hf, on a native oxide, or for any precursor on a layer. These are calculated steps on ideal slabs, and no forecast of whether or where a film grows, even where the methods agree. A rule that we built on such steps called 22 of 50 published cases of selective deposition rightly (44%), where always saying “no selectivity” gets 25."], "members": [{"member": "BuSH [butanethiol]", "r²SCAN+rVV10": -0.73, "rev-vdW-DF2": -0.67, "optB88-vdW": -0.85, "HSE06-D3(BJ)": -0.8, "ωB97M-V": -0.73}, {"member": "SiMe₃(NMe₂) [(dimethylamino)trimethylsilane]", "r²SCAN+rVV10": -0.81, "rev-vdW-DF2": -0.72, "optB88-vdW": -0.94, "HSE06-D3(BJ)": -0.86, "ωB97M-V": -0.83}, {"member": "aniline", "r²SCAN+rVV10": -0.84, "rev-vdW-DF2": -0.75, "optB88-vdW": -0.92, "HSE06-D3(BJ)": -0.91, "ωB97M-V": -0.84}], "agreement": {"margin": 0.03, "all methods": {"on_each_member's_sign": {"agree": 3, "disagree": 0}, "on_each_pair's_order": {"agree": 2, "disagree": 0, "too_close_to_tell": 1}}, "rev-vdW-DF2 against r²SCAN+rVV10": {"on_each_member's_sign": {"agree": 3, "disagree": 0}, "on_each_pair's_order": {"agree": 2, "disagree": 0, "too_close_to_tell": 1}, "mean_difference": 0.08, "mean_absolute_difference_as_percent_of_the_mean_size": 10.1, "mean_absolute_difference_in_changes_between_members_as_percent_of_their_mean_size": 27.3}, "optB88-vdW against r²SCAN+rVV10": {"on_each_member's_sign": {"agree": 3, "disagree": 0}, "on_each_pair's_order": {"agree": 2, "disagree": 0, "too_close_to_tell": 1}, "mean_difference": -0.11, "mean_absolute_difference_as_percent_of_the_mean_size": 13.9, "mean_absolute_difference_in_changes_between_members_as_percent_of_their_mean_size": 45.5}, "HSE06-D3(BJ) against r²SCAN+rVV10": {"on_each_member's_sign": {"agree": 3, "disagree": 0}, "on_each_pair's_order": {"agree": 2, "disagree": 0, "too_close_to_tell": 1}, "mean_difference": -0.0633, "mean_absolute_difference_as_percent_of_the_mean_size": 8.0, "mean_absolute_difference_in_changes_between_members_as_percent_of_their_mean_size": 18.2}, "ωB97M-V against r²SCAN+rVV10": {"on_each_member's_sign": {"agree": 3, "disagree": 0}, "on_each_pair's_order": {"agree": 2, "disagree": 0, "too_close_to_tell": 1}, "mean_difference": -0.00667, "mean_absolute_difference_as_percent_of_the_mean_size": 0.8, "mean_absolute_difference_in_changes_between_members_as_percent_of_their_mean_size": 18.2}}}, {"quantity": "the energy of the fastest reaction's top, from the reactants, in eV", "methods_and_checks": ["Plane-wave PAW DFT on slabs in the DFT code. Learned potentials proposed the structures, r²SCAN+rVV10 converged them, and any other method is a single point on those. Energies have no zero-point terms. The fastest of the searched reactions is taken for each member, by transition-state theory at 250 °C and 10 Pa, so its sort can change along the series. No rate can exceed the gas's collisions with a site. A star marks what is bound to the surface, and an amorphous face is one small patch, whose sites may not be typical. A product can fall back until its by-product leaves, or until a further step uses it up, which is assumed to take a second. An H atom that splits off an arriving molecule on a metal is assumed not to return. This method's transition states missed our check against measurements: r²SCAN+rVV10 put 18 of 19, mostly of small molecules on silicon and metals, lower against the gas than experiments do, and was off by 0.38 eV on average (76% of their mean size, or 3.7 decades in a rate at 250 °C), and rev-vdW-DF2 by 0.30 eV (59%). A second check judged r²SCAN+rVV10's mean errors by pass marks that we fixed beforehand. Its measurements are mostly of small molecules, and its desorptions mostly of weakly bound ones, near 200 K. The 55 free-energy barriers to desorption from metals were 22% off, mostly too high, which passes, but is no better than guessing one value for all (rev-vdW-DF2 was 30% off, mostly too low, and misses). Without Au and Ag r²SCAN+rVV10's error is 32%, which would miss. The 31 on bare oxides and graphite were 18% off, which passes (rev-vdW-DF2 was 29% off, and misses). The 20 prefactors of desorption were 1.5 decades off, mostly too high, which only just passes, but is no better than guessing one value for all. The 16 free-energy barriers to a first reaction on metals were 26% off, mostly too low, which misses (rev-vdW-DF2 was 26% off, mostly too low, and misses). The 14 free-energy barriers to a layer's decomposition on metals were 51% off, mostly too high, which misses, and is no better than guessing one value for all (rev-vdW-DF2 was 50% off, and misses). The worst was four times too high, in a perfect layer that left its fragments no free site, and 3 more layers gave no value. The 10 chances that a precursor reacts at a collision were 4.2 decades off, too high in 8, which misses, and is no better than guessing one value for all (rev-vdW-DF2 was 4.0 decades off, too high in 8, and misses). About half of those references are our estimates from the dose that saturates a face, whereas the calculation is for its best site. The 12 chances that H₂ or CH₄ reacts at a collision with a metal were 1.6 decades off, too high in 12, which passes (rev-vdW-DF2 was 1.0 decades off, too high in 10, and passes). The 43 full layers' densities were 27% off, which misses. On metals the outcome was right for 42 of 43 molecules that react on heating, and 18 of 27 that leave whole, which misses. Another 5 of its slowest cases hadn't ended. No rate was checked for a precursor of Mo, Ru or Hf, on a native oxide, or for any precursor on a layer. These are calculated steps on ideal slabs, and no forecast of whether or where a film grows, even where the methods agree. A rule that we built on such steps called 22 of 50 published cases of selective deposition rightly (44%), where always saying “no selectivity” gets 25."], "members": [{"member": "BuSH [butanethiol]", "note": "NH₂* + BuSH → SBu* + NH₃.", "r²SCAN+rVV10": 0.39, "rev-vdW-DF2": 0.42, "optB88-vdW": 0.25, "HSE06-D3(BJ)": 0.31, "ωB97M-V": 0.39}, {"member": "SiMe₃(NMe₂) [(dimethylamino)trimethylsilane]", "note": "O–H* + SiMe₃(NMe₂) → O–SiMe₃* + HNMe₂.", "r²SCAN+rVV10": -0.3, "rev-vdW-DF2": -0.27, "optB88-vdW": -0.47, "HSE06-D3(BJ)": -0.31, "ωB97M-V": -0.31}, {"member": "aniline", "note": "NH₂* + aniline → NHPh* + NH₃. Another proposed path, which might be lower, came to nothing in DFT.", "r²SCAN+rVV10": 0.76, "rev-vdW-DF2": 0.82, "optB88-vdW": 0.72, "HSE06-D3(BJ)": 0.75, "ωB97M-V": 0.82}], "agreement": {"margin": 0.03, "all methods": {"on_each_member's_sign": {"agree": 3, "disagree": 0}, "on_each_pair's_order": {"agree": 3, "disagree": 0}}, "rev-vdW-DF2 against r²SCAN+rVV10": {"on_each_member's_sign": {"agree": 3, "disagree": 0}, "on_each_pair's_order": {"agree": 3, "disagree": 0}, "mean_difference": 0.04, "mean_absolute_difference_as_percent_of_the_mean_size": 8.3, "mean_absolute_difference_in_changes_between_members_as_percent_of_their_mean_size": 2.8}, "optB88-vdW against r²SCAN+rVV10": {"on_each_member's_sign": {"agree": 3, "disagree": 0}, "on_each_pair's_order": {"agree": 3, "disagree": 0}, "mean_difference": -0.117, "mean_absolute_difference_as_percent_of_the_mean_size": 24.1, "mean_absolute_difference_in_changes_between_members_as_percent_of_their_mean_size": 12.3}, "HSE06-D3(BJ) against r²SCAN+rVV10": {"on_each_member's_sign": {"agree": 3, "disagree": 0}, "on_each_pair's_order": {"agree": 3, "disagree": 0}, "mean_difference": -0.0333, "mean_absolute_difference_as_percent_of_the_mean_size": 6.9, "mean_absolute_difference_in_changes_between_members_as_percent_of_their_mean_size": 6.6}, "ωB97M-V against r²SCAN+rVV10": {"on_each_member's_sign": {"agree": 3, "disagree": 0}, "on_each_pair's_order": {"agree": 3, "disagree": 0}, "mean_difference": 0.0167, "mean_absolute_difference_as_percent_of_the_mean_size": 4.8, "mean_absolute_difference_in_changes_between_members_as_percent_of_their_mean_size": 6.6}}}, {"quantity": "the fastest reaction's barrier from the bound molecule, in eV", "methods_and_checks": ["Plane-wave PAW DFT on slabs in the DFT code. Learned potentials proposed the structures, r²SCAN+rVV10 converged them, and any other method is a single point on those. Energies have no zero-point terms. The fastest of the searched reactions is taken for each member, by transition-state theory at 250 °C and 10 Pa, so its sort can change along the series. No rate can exceed the gas's collisions with a site. A star marks what is bound to the surface, and an amorphous face is one small patch, whose sites may not be typical. A product can fall back until its by-product leaves, or until a further step uses it up, which is assumed to take a second. An H atom that splits off an arriving molecule on a metal is assumed not to return. This method's transition states missed our check against measurements: r²SCAN+rVV10 put 18 of 19, mostly of small molecules on silicon and metals, lower against the gas than experiments do, and was off by 0.38 eV on average (76% of their mean size, or 3.7 decades in a rate at 250 °C), and rev-vdW-DF2 by 0.30 eV (59%). A second check judged r²SCAN+rVV10's mean errors by pass marks that we fixed beforehand. Its measurements are mostly of small molecules, and its desorptions mostly of weakly bound ones, near 200 K. The 55 free-energy barriers to desorption from metals were 22% off, mostly too high, which passes, but is no better than guessing one value for all (rev-vdW-DF2 was 30% off, mostly too low, and misses). Without Au and Ag r²SCAN+rVV10's error is 32%, which would miss. The 31 on bare oxides and graphite were 18% off, which passes (rev-vdW-DF2 was 29% off, and misses). The 20 prefactors of desorption were 1.5 decades off, mostly too high, which only just passes, but is no better than guessing one value for all. The 16 free-energy barriers to a first reaction on metals were 26% off, mostly too low, which misses (rev-vdW-DF2 was 26% off, mostly too low, and misses). The 14 free-energy barriers to a layer's decomposition on metals were 51% off, mostly too high, which misses, and is no better than guessing one value for all (rev-vdW-DF2 was 50% off, and misses). The worst was four times too high, in a perfect layer that left its fragments no free site, and 3 more layers gave no value. The 10 chances that a precursor reacts at a collision were 4.2 decades off, too high in 8, which misses, and is no better than guessing one value for all (rev-vdW-DF2 was 4.0 decades off, too high in 8, and misses). About half of those references are our estimates from the dose that saturates a face, whereas the calculation is for its best site. The 12 chances that H₂ or CH₄ reacts at a collision with a metal were 1.6 decades off, too high in 12, which passes (rev-vdW-DF2 was 1.0 decades off, too high in 10, and passes). The 43 full layers' densities were 27% off, which misses. On metals the outcome was right for 42 of 43 molecules that react on heating, and 18 of 27 that leave whole, which misses. Another 5 of its slowest cases hadn't ended. No rate was checked for a precursor of Mo, Ru or Hf, on a native oxide, or for any precursor on a layer. These are calculated steps on ideal slabs, and no forecast of whether or where a film grows, even where the methods agree. A rule that we built on such steps called 22 of 50 published cases of selective deposition rightly (44%), where always saying “no selectivity” gets 25."], "members": [{"member": "BuSH [butanethiol]", "note": "NH₂* + BuSH → SBu* + NH₃.", "r²SCAN+rVV10": 1.12, "rev-vdW-DF2": 1.09, "optB88-vdW": 1.1, "HSE06-D3(BJ)": 1.12, "ωB97M-V": 1.12}, {"member": "SiMe₃(NMe₂) [(dimethylamino)trimethylsilane]", "note": "O–H* + SiMe₃(NMe₂) → O–SiMe₃* + HNMe₂.", "r²SCAN+rVV10": 0.5, "rev-vdW-DF2": 0.45, "optB88-vdW": 0.47, "HSE06-D3(BJ)": 0.55, "ωB97M-V": 0.52}, {"member": "aniline", "note": "NH₂* + aniline → NHPh* + NH₃. Another proposed path, which might be lower, came to nothing in DFT.", "r²SCAN+rVV10": 1.6, "rev-vdW-DF2": 1.57, "optB88-vdW": 1.64, "HSE06-D3(BJ)": 1.65, "ωB97M-V": 1.66}], "agreement": {"margin": 0.03, "all methods": {"on_each_member's_sign": {"agree": 3, "disagree": 0}, "on_each_pair's_order": {"agree": 3, "disagree": 0}}, "rev-vdW-DF2 against r²SCAN+rVV10": {"on_each_member's_sign": {"agree": 3, "disagree": 0}, "on_each_pair's_order": {"agree": 3, "disagree": 0}, "mean_difference": -0.0367, "mean_absolute_difference_as_percent_of_the_mean_size": 3.4, "mean_absolute_difference_in_changes_between_members_as_percent_of_their_mean_size": 1.8}, "optB88-vdW against r²SCAN+rVV10": {"on_each_member's_sign": {"agree": 3, "disagree": 0}, "on_each_pair's_order": {"agree": 3, "disagree": 0}, "mean_difference": -0.00333, "mean_absolute_difference_as_percent_of_the_mean_size": 2.8, "mean_absolute_difference_in_changes_between_members_as_percent_of_their_mean_size": 6.4}, "HSE06-D3(BJ) against r²SCAN+rVV10": {"on_each_member's_sign": {"agree": 3, "disagree": 0}, "on_each_pair's_order": {"agree": 3, "disagree": 0}, "mean_difference": 0.0333, "mean_absolute_difference_as_percent_of_the_mean_size": 3.1, "mean_absolute_difference_in_changes_between_members_as_percent_of_their_mean_size": 4.5}, "ωB97M-V against r²SCAN+rVV10": {"on_each_member's_sign": {"agree": 3, "disagree": 0}, "on_each_pair's_order": {"agree": 3, "disagree": 0}, "mean_difference": 0.0267, "mean_absolute_difference_as_percent_of_the_mean_size": 2.5, "mean_absolute_difference_in_changes_between_members_as_percent_of_their_mean_size": 5.5}}}, {"quantity": "the fastest reaction's effective free-energy barrier G at 250 °C and 10 Pa, in eV, such that its rate for a site is (kT/h) exp(−G/kT)", "methods_and_checks": ["Plane-wave PAW DFT on slabs in the DFT code. Learned potentials proposed the structures, r²SCAN+rVV10 converged them, and any other method is a single point on those. Energies have no zero-point terms. The fastest of the searched reactions is taken for each member, by transition-state theory at 250 °C and 10 Pa, so its sort can change along the series. No rate can exceed the gas's collisions with a site. A star marks what is bound to the surface, and an amorphous face is one small patch, whose sites may not be typical. A product can fall back until its by-product leaves, or until a further step uses it up, which is assumed to take a second. An H atom that splits off an arriving molecule on a metal is assumed not to return. This method's transition states missed our check against measurements: r²SCAN+rVV10 put 18 of 19, mostly of small molecules on silicon and metals, lower against the gas than experiments do, and was off by 0.38 eV on average (76% of their mean size, or 3.7 decades in a rate at 250 °C), and rev-vdW-DF2 by 0.30 eV (59%). A second check judged r²SCAN+rVV10's mean errors by pass marks that we fixed beforehand. Its measurements are mostly of small molecules, and its desorptions mostly of weakly bound ones, near 200 K. The 55 free-energy barriers to desorption from metals were 22% off, mostly too high, which passes, but is no better than guessing one value for all (rev-vdW-DF2 was 30% off, mostly too low, and misses). Without Au and Ag r²SCAN+rVV10's error is 32%, which would miss. The 31 on bare oxides and graphite were 18% off, which passes (rev-vdW-DF2 was 29% off, and misses). The 20 prefactors of desorption were 1.5 decades off, mostly too high, which only just passes, but is no better than guessing one value for all. The 16 free-energy barriers to a first reaction on metals were 26% off, mostly too low, which misses (rev-vdW-DF2 was 26% off, mostly too low, and misses). The 14 free-energy barriers to a layer's decomposition on metals were 51% off, mostly too high, which misses, and is no better than guessing one value for all (rev-vdW-DF2 was 50% off, and misses). The worst was four times too high, in a perfect layer that left its fragments no free site, and 3 more layers gave no value. The 10 chances that a precursor reacts at a collision were 4.2 decades off, too high in 8, which misses, and is no better than guessing one value for all (rev-vdW-DF2 was 4.0 decades off, too high in 8, and misses). About half of those references are our estimates from the dose that saturates a face, whereas the calculation is for its best site. The 12 chances that H₂ or CH₄ reacts at a collision with a metal were 1.6 decades off, too high in 12, which passes (rev-vdW-DF2 was 1.0 decades off, too high in 10, and passes). The 43 full layers' densities were 27% off, which misses. On metals the outcome was right for 42 of 43 molecules that react on heating, and 18 of 27 that leave whole, which misses. Another 5 of its slowest cases hadn't ended. No rate was checked for a precursor of Mo, Ru or Hf, on a native oxide, or for any precursor on a layer. These are calculated steps on ideal slabs, and no forecast of whether or where a film grows, even where the methods agree. A rule that we built on such steps called 22 of 50 published cases of selective deposition rightly (44%), where always saying “no selectivity” gets 25."], "members": [{"member": "BuSH [butanethiol]", "note": "NH₂* + BuSH → SBu* + NH₃. In r²SCAN+rVV10 that rate is 10^-6.9 s⁻¹.", "r²SCAN+rVV10": 2.06, "rev-vdW-DF2": 2.09, "optB88-vdW": 1.93, "HSE06-D3(BJ)": 1.99, "ωB97M-V": 2.07}, {"member": "SiMe₃(NMe₂) [(dimethylamino)trimethylsilane]", "note": "O–H* + SiMe₃(NMe₂) → O–SiMe₃* + HNMe₂. In r²SCAN+rVV10 that rate is 10^-1.0 s⁻¹.", "r²SCAN+rVV10": 1.46, "rev-vdW-DF2": 1.49, "optB88-vdW": 1.29, "HSE06-D3(BJ)": 1.45, "ωB97M-V": 1.45}, {"member": "aniline", "note": "NH₂* + aniline → NHPh* + NH₃. Another proposed path, which might be lower, came to nothing in DFT. In r²SCAN+rVV10 that rate is 10^-9.0 s⁻¹.", "r²SCAN+rVV10": 2.29, "rev-vdW-DF2": 2.35, "optB88-vdW": 2.24, "HSE06-D3(BJ)": 2.27, "ωB97M-V": 2.34}], "agreement": {"margin": 0.05, "all methods": {"on_each_member's_sign": {"agree": 3, "disagree": 0}, "on_each_pair's_order": {"agree": 3, "disagree": 0}}, "rev-vdW-DF2 against r²SCAN+rVV10": {"on_each_member's_sign": {"agree": 3, "disagree": 0}, "on_each_pair's_order": {"agree": 3, "disagree": 0}, "mean_difference": 0.04, "mean_absolute_difference_as_percent_of_the_mean_size": 2.1, "mean_absolute_difference_in_changes_between_members_as_percent_of_their_mean_size": 3.6}, "optB88-vdW against r²SCAN+rVV10": {"on_each_member's_sign": {"agree": 3, "disagree": 0}, "on_each_pair's_order": {"agree": 3, "disagree": 0}, "mean_difference": -0.117, "mean_absolute_difference_as_percent_of_the_mean_size": 6.0, "mean_absolute_difference_in_changes_between_members_as_percent_of_their_mean_size": 14.5}, "HSE06-D3(BJ) against r²SCAN+rVV10": {"on_each_member's_sign": {"agree": 3, "disagree": 0}, "on_each_pair's_order": {"agree": 3, "disagree": 0}, "mean_difference": -0.0333, "mean_absolute_difference_as_percent_of_the_mean_size": 1.7, "mean_absolute_difference_in_changes_between_members_as_percent_of_their_mean_size": 7.2}, "ωB97M-V against r²SCAN+rVV10": {"on_each_member's_sign": {"agree": 3, "disagree": 0}, "on_each_pair's_order": {"agree": 3, "disagree": 0}, "mean_difference": 0.0167, "mean_absolute_difference_as_percent_of_the_mean_size": 1.2, "mean_absolute_difference_in_changes_between_members_as_percent_of_their_mean_size": 7.2}}}]}